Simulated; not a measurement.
{"formula": "WC", "space_group": "P-6m2", "property": "the elastic constants, and the bulk, shear and Young's moduli", "method": {"name": "small strains, starting from the crystal as relaxed in rev-vdW-DF2", "program": "VASP 6.6.1", "run_in": "rev-vdW-DF2", "as_run": ["VASP strained the relaxed crystal, in rev-vdW-DF2."], "in_general": "The cell is strained slightly along each independent direction, its atoms are relaxed, and the elastic constants are read from the stresses, in the ground state's own method and magnetic order. The moduli are Hill's means for a dense polycrystal at 0 K. They say how a perfect crystal gives at first, and nothing of when it yields or breaks. Our DFT code, VASP or ABINIT gives the forces and stresses, and our own scripts fit the constants to them. Outside our DFT code they also relax the atoms, and they correct VASP's stress for its cutoff."}, "notes": ["VASP strained the relaxed crystal, in rev-vdW-DF2."], "values": {"bulk_modulus_in_GPa": 394, "shear_modulus_in_GPa": 285, "Young's_modulus_in_GPa": 690}, "structure": {"cell": {"a": 2.913, "c": 2.842}, "sites": [["W", "1a", 0, 0, 0], ["C", "1d", "1/3", "2/3", 0.5]], "relaxed_in": "rev-vdW-DF2", "starting_structure": "a measured one from the Crystallography Open Database"}, "notes_on_the_results": {"notes": ["Elastic constants in GPa (atoms relaxed under strains of about 2%, x along a and y in the plane of a and b): C₁₁ = 711, C₁₂ = 238, C₁₃ = 178, C₃₃ = 957, C₄₄ = 308.", "A polycrystal, by Hill's mean: bulk modulus 394 GPa, shear modulus 285 GPa, Young's modulus 690 GPa, Poisson's ratio 0.21."]}, "run_times": {"this_calculation": ["The learned potential PET-OMat, finite-difference Hessian to precondition DFT's relaxation, 4 runs (2 atoms): 1 to 8 s each on 4 vCPUs (Intel Xeon), summing to 17 s.", "VASP, rev-vdW-DF2 relaxation in a fixed cell for the elastic constants, 4 runs (2 atoms, 22,736 k-points): from 48 s (1 step) to 14 min (3 steps) on 16 vCPUs, summing to 30 min.", "Together these used 7.9 vCPU-hours."]}}